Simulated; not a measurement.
{"formula": "Rh3Pd2", "space_group": "R-3m", "property": "optical response and colour of a metal", "method": {"name": "r²SCAN", "program": "dft", "known_error": "In our tests on 21 metals, its reflectance near 633 nm missed the measured one by 4 percentage points in the median, but by 19 to 28 in copper, TiN and AuAl₂, and in an earlier test by 38 in VN."}, "notes": ["The spectrum is that of independent particles, without local fields or spin–orbit coupling. The free electrons' damping isn't calculated, but taken as 0.1 eV. The transitions between bands are smeared by 0.1 eV, and their lifetimes, which would smooth peaks and dips, are left out.", "A reflectance is a flat surface's at normal incidence, and the colour is that of its mirror reflection in daylight. They and ε are means over polarisations. The film is free-standing and has that mean ε, and the sunlight is AM1.5G. The sphere is far smaller than the wavelength, and a value for a range is a mean over photon energy. The dip is the lowest clear local minimum from 390 to 750 nm, and its place is only rough.", "The lowest plasmon is taken as the first energy at which ε₁ rises through zero with an ε₂ under 2, or under 5 if that zero is sharp. The strongest peak of energy loss can lie far higher. Over 8 eV ε₁ often grazes zero, so the plasmon can be many eV wide, and another zero could have counted. Its energy hasn't been tested against measurement."], "structure": {"cell": {"a": 2.717, "c": 33.276}, "sites": [["Rh", "3a", 0, 0, 0], ["Rh", "6c", 0, 0, 0.3976], ["Pd", "6c", 0, 0, 0.2013]], "relaxed_in": "r²SCAN", "starting_structure": "a calculated one from the Alexandria database"}, "values": {"unscreened_plasma_energy_of_free_electrons_eV": 7.04, "least_unscreened_plasma_energy_over_polarisations_eV": 6.0, "polarisation_of_plasmon_and_onset": "across c", "lowest_plasmon_eV": 8.53, "interband_onset_eV": null, "reflectance_percent": {"450 nm": 75, "550 nm": 80, "633 nm": 81, "650 nm": 81}, "permittivity_at_633_nm": {"ε1": -31, "ε2": 26}, "dip_in_reflectance": {"wavelength_nm": 430, "reflectance_percent": 74}, "interband_ε2": {"0.5 eV": 255, "0.75 eV": 127, "1 eV": 62, "1.25 eV": 46, "1.5 eV": 39, "2 eV": 24, "3 eV": 14, "5 eV": 3.8}, "plasmonic_quality_−ε1/ε2_at_633_nm": 1.2, "colour_CIELAB": {"L*": 91, "a*": 0, "b*": 3, "C*": 3}, "sunlight_absorbed_by_an_opaque_piece_percent": 17, "daylight_through_a_10_nm_film_percent": 13, "width_of_hyperbolic_range_eV": 0.0, "absorption_of_a_small_sphere_in_water_um2_per_um3": {"400 to 700 nm": 7.8, "700 to 1350 nm": 1.5}, "mean_interband_ε2_from_800_to_2500_nm": 95}, "ground_state": {"method": "r²SCAN", "program": "dft", "energy_above_hull_meV_per_atom": 30, "magnetic_order": "none"}, "notes_on_the_results": {"notes": ["The free electrons' plasma energy is 7.04 eV (7.5 across c and 6.0 along c). The plasmon is given for light polarised across c, where the crystal conducts best. With the transitions between bands, the lowest plasmon lies at 8.53 eV, where that polarisation's ε₁ rises through zero and ε₂, with the free electrons' part, is 1.3.", "For light polarised across c, the ε₂ of the transitions between bands is already over 1 at 0.3 eV, the lowest energy that is looked at, so no onset is given. A clear window, in which it stays under 1 just above the plasmon, is looked for only where the plasmon lies under 5 eV.", "The absorption of a small sphere of it in water has no strong, clear peak between 0.5 and 5 eV, but rises to 120 μm² per μm³ by 5 eV. The sphere's plasmon needs ε₁ near −3.5 and a small ε₂."]}, "run_times": {"this_property": ["r²SCAN single point with independent-particle optics (5 atoms, 1,024 k-points, 96 bands, k·p interpolation between the k-points): 94 s on 4 vCPUs (AMD EPYC)."]}}